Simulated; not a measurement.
{"formula": "Ag3Ga2Sn2", "space_group": "P-1", "property": "optical response and colour of a metal", "method": {"name": "r²SCAN", "program": "dft", "known_error": "In our tests on 21 metals, its reflectance near 633 nm missed the measured one by 4 percentage points in the median, but by 19 to 28 in copper, TiN and AuAl₂, and in an earlier test by 38 in VN."}, "notes": ["The spectrum is that of independent particles, without local fields or spin–orbit coupling. The free electrons' damping isn't calculated, but taken as 0.1 eV. The transitions between bands are smeared by 0.1 eV, and their lifetimes, which would smooth peaks and dips, are left out.", "A reflectance is a flat surface's at normal incidence, and the colour is that of its mirror reflection in daylight. They and ε are means over polarisations. The film is free-standing and has that mean ε, and the sunlight is AM1.5G. The sphere is far smaller than the wavelength, and a value for a range is a mean over photon energy.", "r²SCAN puts the filled d bands of Ag too high, so any transitions from them begin too low, in a true metal by some tenths of an eV.", "The lowest plasmon is taken as the first energy at which ε₁ rises through zero with an ε₂ under 2, or under 5 if that zero is sharp. The strongest peak of energy loss can lie far higher. Over 8 eV ε₁ often grazes zero, so the plasmon can be many eV wide, and another zero could have counted. Its energy hasn't been tested against measurement.", "The remaining notes are on the crystal's structure and ground state.", "r²SCAN puts grey tin, the reference for Sn, about 0.1 eV per atom too far below white tin, the metal (against the real difference in Mehl et al., arXiv:2010.07168). So a metal's formation energy can be about 0.1 eV too high for each Sn atom, as our fit to measured intermetallics also finds, with a wide scatter. That changes its energy above the hull only where elemental Sn is a competing phase."], "caution": "The crystal's structure or ground state is in some doubt; see the notes after the results.", "values": {"unscreened_plasma_energy_of_free_electrons_eV": 6.61, "least_unscreened_plasma_energy_over_polarisations_eV": 5.1, "polarisation_of_plasmon_and_onset": "in the direction in which the crystal conducts best", "lowest_plasmon_eV": 11.19, "interband_onset_eV": null, "reflectance_percent": {"450 nm": 71, "550 nm": 71, "633 nm": 74, "650 nm": 75}, "permittivity_at_633_nm": {"ε1": -24, "ε2": 18}, "interband_ε2": {"0.5 eV": 86, "0.75 eV": 63, "1 eV": 59, "1.25 eV": 50, "1.5 eV": 37, "2 eV": 17, "3 eV": 11, "5 eV": 3.7}, "plasmonic_quality_−ε1/ε2_at_633_nm": 1.3, "colour_CIELAB": {"L*": 88, "a*": 2, "b*": 0, "C*": 2}, "sunlight_absorbed_by_an_opaque_piece_percent": 24, "daylight_through_a_10_nm_film_percent": 22, "width_of_hyperbolic_range_eV": 0.0, "absorption_of_a_small_sphere_in_water_um2_per_um3": {"400 to 700 nm": 10, "700 to 1350 nm": 2.9}, "mean_interband_ε2_from_800_to_2500_nm": 57}, "structure": {"cell": {"a": 4.815, "b": 5.742, "c": 5.971, "alpha": 101.27, "beta": 110.19, "gamma": 98.28}, "sites": [["Ag", "1a", 0, 0, 0], ["Ag", "2i", 0.0058, 0.5108, 0.7575], ["Ga", "2i", 0.5166, 0.2976, 0.3352], ["Sn", "2i", 0.4576, 0.2112, 0.7942]], "relaxed_in": "r²SCAN", "starting_structure": "a calculated one from the Alexandria database"}, "ground_state": {"method": "r²SCAN", "program": "dft", "energy_above_hull_meV_per_atom": 132, "magnetic_order": "none"}, "notes_on_the_results": {"notes": ["The free electrons' plasma energy is 6.61 eV (7.5 at 14° from b, 7.0 at 12° from c and 5.1 at 37° from a). The plasmon is given for light polarised in the direction in which the crystal conducts best. With the transitions between bands, the lowest plasmon lies at 11.19 eV, where that polarisation's ε₁ rises through zero and ε₂, with the free electrons' part, is 0.94.", "For light polarised in the direction in which the crystal conducts best, the ε₂ of the transitions between bands is already over 1 at 0.3 eV, the lowest energy that is looked at, so no onset is given. A clear window, in which it stays under 1 just above the plasmon, is looked for only where the plasmon lies under 5 eV.", "At 633 nm, by axis, ε is −37 + 20i at 19° from b, −32 + 23i at 31° from c and −4.0 + 12i nearly perpendicular to the bc plane. Depending on the polarisation, the reflectance runs from 54 to 86%, a contrast of 33 points by the unrounded values.", "The absorption of a small sphere of it in water has no strong, clear peak between 0.5 and 5 eV, but rises to 177 μm² per μm³ by 5 eV. The sphere's plasmon needs ε₁ near −3.5 and a small ε₂.", "From 2.16 eV to 2.97 eV, ε₁ is negative for one polarisation and positive for another. But to count as hyperbolic it has to be larger in size than ε₂ in both, and no such range is 0.05 eV wide. Within that stretch it comes nearest at 2.56 eV, where ε is −21 + 9.6i at 29° from b and 3.6 + 15i nearly perpendicular to the bc plane.", "The remaining notes are on the crystal's structure and ground state.", "The crystal's relaxation moved far from the starting structure."]}, "run_times": {"this_property": ["r²SCAN single point with independent-particle optics (7 atoms, 432 k-points, 101 bands, k·p interpolation between the k-points): 42 s on 16 vCPUs (AMD EPYC)."]}}